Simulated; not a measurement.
{"material": "Ga(010) on V-ended V₂AlC(0001) (211 MAX structure)", "family": "metal films on conducting carbides and nitrides", "design": {"metal": "Ga(010)", "substrate": "V2AlC(0001):V"}, "interface": "Ga(010) on V-ended V₂AlC(0001) (211 MAX structure)", "metal_structure": "α-gallium", "model": "A clean film on a clean face, at 0 K. It is strained to a common cell with at least six of its atoms to a layer, and never to a smaller one or a multiple of that, even where the two lattices match, so it usually meets the face at many different sites. The work of adhesion is the work to part them, or twice the metal's surface energy if that is less. The contact angle follows from it by the Young–Dupré equation.", "method": "r²SCAN+rVV10 with PAW at 450 eV, in the DFT code. The learned potential PET-MAD searched for the face's reconstruction and the film's placing, and DFT relaxed the lowest that it found, with the ceramic's lower half held and the film's outer layers rigid. There is no dipole correction. Each material's crystal and surface energy, and an insulator's band edges, were calculated once beforehand, and aren't among this design's timed runs.", "check_against_measurements": {"summary": "The work of adhesion was compared with published wetting, mostly read at second hand (Samsonov 1980, Xiao 1996, Nicholas 1998, Frage 2002, and others). Nearly all is of liquid drops, whose works were divided by 0.78, the median ratio of the liquids' measured tensions to the calculated surface energies. Only six pairs on these crystals were scored, too few for a verdict. Changes between Ag, Cu, Co and Ni on TiN were 0.89 J/m² off, against 1.68 for predicting none. The one change of substrate was 2.7 J/m² off, against a single doubtful angle for Co on ZrN, so the least change is supported only for a change of metal. On TiN and TiC, Ag, Cu, Co and Sn came out 0.5 to 1.2 J/m² too high. Pairs that reacted in the laboratory or were disputed were left out, though some are allowed here, such as Co on TiC. The angle was not scored, and the height is unchecked. Those six are all on the rock salt structure. Two that were found later, Cu on Mo₂C and Ag on Ti₂SnC, were missed by 0.1 and 0.2 J/m². The second was calculated to wet fully, so its value is just twice silver's surface energy. The other structures are unchecked, as are films of Sb, Bi and compounds.", "properties": {"work of adhesion": {"bar": "missed, with an error in a change of 1.30 J/m² where at most 0.45 was allowed, on 4 independent changes where 8 were needed", "least_change_taken_as_resolved": "1.5 J/m²"}}}, "known_limit": "The work to part is the strained film's, while the metal's surface energy is the unstrained one. The contact angle, the cap on the work of adhesion and any interface energy therefore mix the two, and may be biased where the strain changes the film's area by over 5%, as it does in this cell. The size of that bias wasn't calculated.", "warnings": ["This face's ending names its highest atoms, or an ionic crystal's highest cation, which needn't make up its whole outer plane."], "caution": "Some of these results are doubtful; see the notes after them.", "work_of_adhesion_J_per_m2": 2.64, "work_to_part_J_per_m2": 3.44, "work_to_part_before_sides_relax_J_per_m2": 3.89, "work_to_part_by_PET_MAD_J_per_m2": 3.38, "given_back_as_sides_relax_J_per_m2": {"film": 0.37, "ceramic": 0.08}, "contact_angle_degrees": 0, "metal_surface_energy_J_per_m2": 1.32, "ceramic_surface_energy_mean_of_both_faces_J_per_m2": 2.72, "first_layer_above_highest_ceramic_atom_angstrom": 2.02, "first_layer_to_nearest_ceramic_atom": {"Ga–Al": {"least_angstrom": 6.55, "mean_angstrom": 6.63, "film_atoms": 10, "film_atoms_near_the_least": 10, "near_means_within_angstrom": 0.35}, "Ga–V": {"least_angstrom": 2.51, "mean_angstrom": 2.57, "film_atoms": 10, "film_atoms_near_the_least": 10, "near_means_within_angstrom": 0.35}, "Ga–C": {"least_angstrom": 3.24, "mean_angstrom": 3.38, "film_atoms": 10, "film_atoms_near_the_least": 10, "near_means_within_angstrom": 0.35}}, "in_the_top_angstrom_of_a_cell_of_the_bare_face": "1 V", "area_angstrom2": 107.7, "film_principal_strains": [0.0546, 0.02], "angle_as_laid_between_film_shortest_in_plane_bond_and_face_shortest_repeat_degrees": 7.1, "k_mesh": [3, 3, 1], "crystals": ["V₂AlC is indexed in P63/mmc, with a = 2.880 Å, c = 13.098 Å, as DFT relaxed it. It started from the Materials Project's entry mp-1025497, which PET-MAD relaxed first.", "Ga is indexed in Cmce, with a = 4.461 Å, b = 7.564 Å, c = 4.491 Å, as DFT relaxed it."], "structure_relaxed_by_PET_MAD": {"cell_angstrom": [[-10.08, -2.494, 0.0], [2.88, -9.977, 0.0], [0.0, 0.0, 33.288]], "elements": ["Al", "Al", "Al", "Al", "Al", "Al", "Al", "Al", "Al", "Al", "Al", "Al", "Al", "Al", "Al", "V", "V", "V", "V", "V", "V", "V", "V", "V", "V", "V", "V", "V", "V", "V", "C", "C", "C", "C", "C", "C", "C", "C", "C", "C", "C", "C", "C", "C", "C", "V", "V", "V", "V", "V", "V", "V", "V", "V", "V", "V", "V", "V", "V", "V", "Al", "Al", "Al", "Al", "Al", "Al", "Al", "Al", "Al", "Al", "Al", "Al", "Al", "Al", "Al", "V", "V", "V", "V", "V", "V", "V", "V", "V", "V", "V", "V", "V", "V", "V", "C", "C", "C", "C", "C", "C", "C", "C", "C", "C", "C", "C", "C", "C", "C", "V", "V", "V", "V", "V", "V", "V", "V", "V", "V", "V", "V", "V", "V", "V", "Ga", "Ga", "Ga", "Ga", "Ga", "Ga", "Ga", "Ga", "Ga", "Ga", "Ga", "Ga", "Ga", "Ga", "Ga", "Ga", "Ga", "Ga", "Ga", "Ga", "Ga", "Ga", "Ga", "Ga", "Ga", "Ga", "Ga", "Ga", "Ga", "Ga", "Ga", "Ga", "Ga", "Ga", "Ga", "Ga", "Ga", "Ga", "Ga", "Ga", "Ga", "Ga", "Ga", "Ga", "Ga", "Ga", "Ga", "Ga", "Ga", "Ga", "Ga", "Ga", "Ga", "Ga", "Ga", "Ga", "Ga", "Ga", "Ga", "Ga"], "positions_angstrom": [[-5.759, -8.315, 5.5], [-7.199, -5.821, 5.5], [-8.639, -3.327, 5.5], [-2.879, -8.315, 5.5], [-4.319, -5.821, 5.5], [-5.759, -3.327, 5.5], [-4.319, -10.809, 5.5], [0.001, -8.315, 5.5], [-1.439, -5.821, 5.5], [-2.879, -3.327, 5.5], [-1.439, -10.809, 5.5], [1.441, -5.821, 5.5], [0.001, -3.327, 5.5], [-1.439, -0.832, 5.5], [-7.199, -10.809, 5.5], [-4.32, -9.145, 7.651], [-5.76, -6.651, 7.651], [-7.2, -4.157, 7.651], [-1.44, -9.145, 7.651], [-2.88, -6.651, 7.651], [-4.32, -4.157, 7.651], [-5.76, -1.663, 7.651], [1.44, -9.145, 7.651], [-0.0, -6.651, 7.651], [-1.44, -4.157, 7.651], [-2.88, -1.663, 7.651], [-7.2, -9.145, 7.651], [-8.64, -6.651, 7.651], [-0.0, -1.663, 7.651], [-5.76, -11.639, 7.651], [-5.76, -9.977, 8.779], [-7.2, -7.482, 8.779], [-8.64, -4.988, 8.779], [-2.88, -9.977, 8.779], [-4.32, -7.482, 8.779], [-5.76, -4.988, 8.779], [-7.2, -2.494, 8.779], [-0.0, -9.977, 8.779], [-1.44, -7.482, 8.779], [-2.88, -4.988, 8.779], [-4.32, -2.494, 8.779], [1.44, -7.482, 8.779], [-0.0, -4.988, 8.779], [-1.44, -2.494, 8.779], [-0.0, -0.0, 8.779], [-5.76, -8.314, 9.905], [-7.2, -5.82, 9.905], [-8.64, -3.326, 9.905], [-2.88, -8.314, 9.905], [-4.32, -5.82, 9.905], [-5.76, -3.326, 9.905], [-4.32, -10.808, 9.905], [0.0, -8.314, 9.905], [-1.44, -5.82, 9.905], [-2.88, -3.326, 9.905], [-1.44, -10.808, 9.905], [1.44, -5.82, 9.905], [0.0, -3.326, 9.905], [-1.44, -0.831, 9.905], [-7.2, -10.808, 9.905], [-4.318, -9.16, 12.064], [-5.763, -6.641, 12.071], [-7.196, -4.151, 12.082], [-1.441, -9.162, 12.067], [-2.885, -6.645, 12.074], [-4.319, -4.147, 12.083], [-5.756, -1.669, 12.082], [1.443, -9.161, 12.071], [-0.011, -6.652, 12.065], [-1.446, -4.15, 12.08], [-2.876, -1.667, 12.089], [-7.203, -9.155, 12.061], [-8.647, -6.641, 12.073], [0.001, -1.664, 12.085], [-5.756, -11.649, 12.074], [-5.75, -8.33, 14.206], [-7.211, -5.798, 14.26], [-8.636, -3.335, 14.273], [-2.878, -8.339, 14.23], [-4.322, -5.777, 14.255], [-5.75, -3.331, 14.294], [-4.317, -10.832, 14.259], [-0.004, -8.349, 14.23], [-1.44, -5.787, 14.247], [-2.882, -3.336, 14.299], [-1.434, -10.824, 14.278], [1.428, -5.812, 14.209], [-0.016, -3.329, 14.278], [-1.427, -0.843, 14.286], [-7.184, -10.844, 14.243], [-5.745, -9.98, 15.363], [-7.2, -7.495, 15.308], [-8.65, -5.01, 15.412], [-2.879, -9.967, 15.374], [-4.32, -7.489, 15.316], [-5.764, -4.974, 15.424], [-7.214, -2.506, 15.43], [0.003, -9.959, 15.393], [-1.434, -7.506, 15.314], [-2.877, -4.98, 15.435], [-4.317, -2.509, 15.445], [1.438, -7.51, 15.297], [0.012, -4.988, 15.403], [-1.438, -2.51, 15.434], [0.007, 0.007, 15.417], [-4.331, -9.131, 16.497], [-5.746, -6.687, 16.411], [-7.226, -4.162, 16.541], [-1.444, -9.138, 16.563], [-2.862, -6.682, 16.411], [-4.325, -4.173, 16.606], [-5.774, -1.641, 16.494], [1.436, -9.12, 16.553], [0.012, -6.691, 16.41], [-1.42, -4.164, 16.587], [-2.871, -1.638, 16.494], [-7.222, -9.15, 16.4], [-8.607, -6.698, 16.51], [0.027, -1.666, 16.509], [-5.766, -11.623, 16.539], [-16.351, -10.648, 18.53], [-10.056, -12.703, 18.716], [-6.923, -15.667, 18.667], [-13.352, -15.545, 18.658], [-8.668, -19.202, 18.526], [-8.675, -9.373, 18.589], [-13.473, -12.841, 18.677], [-9.866, -15.587, 18.718], [-16.24, -15.585, 18.692], [-11.431, -18.888, 18.551], [-15.655, -13.588, 20.26], [-8.23, -13.962, 20.219], [-5.244, -17.209, 20.201], [-11.669, -16.975, 20.164], [-11.838, -11.26, 20.132], [-8.213, -11.33, 20.113], [-11.635, -14.26, 20.208], [-7.939, -17.521, 20.213], [-14.527, -17.245, 20.221], [-14.547, -11.11, 20.296], [-8.439, -10.75, 22.582], [-11.895, -13.743, 22.582], [-8.727, -17.234, 22.582], [-15.35, -16.736, 22.582], [-15.063, -10.251, 22.582], [-17.836, -10.595, 22.582], [-11.212, -11.094, 22.582], [-8.044, -14.586, 22.582], [-14.668, -14.087, 22.582], [-11.5, -17.579, 22.582], [-6.855, -12.496, 24.006], [-10.311, -15.488, 24.006], [-10.023, -9.004, 24.006], [-13.767, -18.481, 24.006], [-13.479, -11.997, 24.006], [-16.252, -12.341, 24.006], [-9.628, -12.84, 24.006], [-6.46, -16.332, 24.006], [-13.084, -15.833, 24.006], [-12.796, -9.348, 24.006], [-16.791, -11.747, 26.364], [-10.167, -12.246, 26.364], [-6.999, -15.738, 26.364], [-13.623, -15.239, 26.364], [-10.455, -18.731, 26.364], [-9.484, -9.597, 26.364], [-12.94, -12.59, 26.364], [-9.772, -16.082, 26.364], [-16.396, -15.583, 26.364], [-13.228, -19.075, 26.364], [-15.207, -13.493, 27.788], [-8.583, -13.992, 27.788], [-5.415, -17.484, 27.788], [-12.039, -16.985, 27.788], [-11.751, -10.5, 27.788], [-7.9, -11.343, 27.788], [-11.356, -14.336, 27.788], [-8.188, -17.828, 27.788], [-14.812, -17.329, 27.788], [-14.524, -10.844, 27.788]]}, "structure_relaxed_by_DFT": {"cell_angstrom": [[-10.08, -2.494, 0.0], [2.88, -9.977, 0.0], [0.0, 0.0, 33.288]], "elements": ["Al", "Al", "Al", "Al", "Al", "Al", "Al", "Al", "Al", "Al", "Al", "Al", "Al", "Al", "Al", "V", "V", "V", "V", "V", "V", "V", "V", "V", "V", "V", "V", "V", "V", "V", "C", "C", "C", "C", "C", "C", "C", "C", "C", "C", "C", "C", "C", "C", "C", "V", "V", "V", "V", "V", "V", "V", "V", "V", "V", "V", "V", "V", "V", "V", "Al", "Al", "Al", "Al", "Al", "Al", "Al", "Al", "Al", "Al", "Al", "Al", "Al", "Al", "Al", "V", "V", "V", "V", "V", "V", "V", "V", "V", "V", "V", "V", "V", "V", "V", "C", "C", "C", "C", "C", "C", "C", "C", "C", "C", "C", "C", "C", "C", "C", "V", "V", "V", "V", "V", "V", "V", "V", "V", "V", "V", "V", "V", "V", "V", "Ga", "Ga", "Ga", "Ga", "Ga", "Ga", "Ga", "Ga", "Ga", "Ga", "Ga", "Ga", "Ga", "Ga", "Ga", "Ga", "Ga", "Ga", "Ga", "Ga", "Ga", "Ga", "Ga", "Ga", "Ga", "Ga", "Ga", "Ga", "Ga", "Ga", "Ga", "Ga", "Ga", "Ga", "Ga", "Ga", "Ga", "Ga", "Ga", "Ga", "Ga", "Ga", "Ga", "Ga", "Ga", "Ga", "Ga", "Ga", "Ga", "Ga", "Ga", "Ga", "Ga", "Ga", "Ga", "Ga", "Ga", "Ga", "Ga", "Ga"], "positions_angstrom": [[-5.759, -8.315, 5.5], [-7.199, -5.821, 5.5], [-8.639, -3.327, 5.5], [-2.879, -8.315, 5.5], [-4.319, -5.821, 5.5], [-5.759, -3.327, 5.5], [-4.319, -10.809, 5.5], [0.001, -8.315, 5.5], [-1.439, -5.821, 5.5], [-2.879, -3.327, 5.5], [-1.439, -10.809, 5.5], [1.441, -5.821, 5.5], [0.001, -3.327, 5.5], [-1.439, -0.832, 5.5], [-7.199, -10.809, 5.5], [-4.32, -9.145, 7.651], [-5.76, -6.651, 7.651], [-7.2, -4.157, 7.651], [-1.44, -9.145, 7.651], [-2.88, -6.651, 7.651], [-4.32, -4.157, 7.651], [-5.76, -1.663, 7.651], [1.44, -9.145, 7.651], [-0.0, -6.651, 7.651], [-1.44, -4.157, 7.651], [-2.88, -1.663, 7.651], [-7.2, -9.145, 7.651], [-8.64, -6.651, 7.651], [-0.0, -1.663, 7.651], [-5.76, -11.639, 7.651], [-5.76, -9.977, 8.779], [-7.2, -7.482, 8.779], [-8.64, -4.988, 8.779], [-2.88, -9.977, 8.779], [-4.32, -7.482, 8.779], [-5.76, -4.988, 8.779], [-7.2, -2.494, 8.779], [-0.0, -9.977, 8.779], [-1.44, -7.482, 8.779], [-2.88, -4.988, 8.779], [-4.32, -2.494, 8.779], [1.44, -7.482, 8.779], [-0.0, -4.988, 8.779], [-1.44, -2.494, 8.779], [-0.0, -0.0, 8.779], [-5.76, -8.314, 9.905], [-7.2, -5.82, 9.905], [-8.64, -3.326, 9.905], [-2.88, -8.314, 9.905], [-4.32, -5.82, 9.905], [-5.76, -3.326, 9.905], [-4.32, -10.808, 9.905], [0.0, -8.314, 9.905], [-1.44, -5.82, 9.905], [-2.88, -3.326, 9.905], [-1.44, -10.808, 9.905], [1.44, -5.82, 9.905], [0.0, -3.326, 9.905], [-1.44, -0.831, 9.905], [-7.2, -10.808, 9.905], [-4.32, -9.156, 12.044], [-5.766, -6.639, 12.048], [-7.2, -4.143, 12.059], [-1.44, -9.154, 12.044], [-2.883, -6.643, 12.048], [-4.321, -4.138, 12.055], [-5.756, -1.658, 12.059], [1.452, -9.154, 12.051], [-0.007, -6.649, 12.042], [-1.44, -4.142, 12.053], [-2.872, -1.654, 12.065], [-7.202, -9.153, 12.044], [-8.646, -6.635, 12.049], [0.004, -1.655, 12.064], [-5.753, -11.643, 12.058], [-5.756, -8.317, 14.177], [-7.214, -5.795, 14.206], [-8.642, -3.315, 14.244], [-2.883, -8.328, 14.184], [-4.326, -5.783, 14.194], [-5.756, -3.309, 14.231], [-4.322, -10.806, 14.224], [0.001, -8.331, 14.181], [-1.436, -5.791, 14.188], [-2.877, -3.316, 14.23], [-1.441, -10.796, 14.223], [1.433, -5.805, 14.175], [-0.009, -3.313, 14.232], [-1.425, -0.82, 14.238], [-7.184, -10.823, 14.215], [-5.751, -9.964, 15.349], [-7.199, -7.481, 15.28], [-8.662, -4.993, 15.37], [-2.881, -9.954, 15.35], [-4.33, -7.471, 15.286], [-5.759, -4.961, 15.341], [-7.206, -2.483, 15.391], [-0.001, -9.944, 15.35], [-1.432, -7.496, 15.264], [-2.877, -4.974, 15.352], [-4.306, -2.494, 15.36], [1.429, -7.49, 15.274], [0.016, -4.976, 15.349], [-1.447, -2.493, 15.374], [0.002, 0.023, 15.397], [-4.339, -9.111, 16.439], [-5.759, -6.64, 16.371], [-7.21, -4.169, 16.444], [-1.452, -9.11, 16.497], [-2.862, -6.668, 16.337], [-4.32, -4.155, 16.501], [-5.737, -1.643, 16.434], [1.429, -9.099, 16.48], [-0.008, -6.665, 16.361], [-1.428, -4.162, 16.48], [-2.884, -1.626, 16.429], [-7.232, -9.129, 16.358], [-8.606, -6.67, 16.449], [-0.002, -1.652, 16.471], [-5.759, -11.61, 16.495], [-16.29, -10.605, 18.458], [-10.03, -12.605, 18.581], [-7.093, -15.796, 18.55], [-13.216, -15.685, 18.493], [-8.737, -19.393, 18.456], [-8.682, -9.432, 18.518], [-13.783, -12.998, 18.559], [-9.879, -15.69, 18.574], [-16.013, -15.76, 18.568], [-11.38, -18.825, 18.461], [-15.715, -13.707, 20.171], [-8.178, -13.976, 20.059], [-5.195, -17.202, 20.052], [-11.66, -16.967, 20.097], [-11.92, -11.452, 20.034], [-8.17, -11.39, 20.007], [-11.611, -14.226, 20.031], [-7.747, -17.81, 20.155], [-14.449, -17.28, 20.136], [-14.515, -11.154, 20.209], [-8.45, -10.759, 22.474], [-11.906, -13.752, 22.474], [-8.738, -17.244, 22.474], [-15.362, -16.745, 22.474], [-15.074, -10.26, 22.474], [-17.847, -10.604, 22.474], [-11.223, -11.103, 22.474], [-8.055, -14.595, 22.474], [-14.679, -14.096, 22.474], [-11.511, -17.588, 22.474], [-6.866, -12.505, 23.898], [-10.322, -15.498, 23.898], [-10.034, -9.013, 23.898], [-13.778, -18.491, 23.898], [-13.49, -12.006, 23.898], [-16.263, -12.35, 23.898], [-9.639, -12.849, 23.898], [-6.471, -16.341, 23.898], [-13.095, -15.842, 23.898], [-12.807, -9.357, 23.898], [-16.802, -11.757, 26.255], [-10.178, -12.255, 26.255], [-7.01, -15.747, 26.255], [-13.634, -15.248, 26.255], [-10.466, -18.74, 26.255], [-9.495, -9.607, 26.255], [-12.951, -12.6, 26.255], [-9.783, -16.092, 26.255], [-16.407, -15.593, 26.255], [-13.239, -19.084, 26.255], [-15.218, -13.502, 27.68], [-8.594, -14.001, 27.68], [-5.426, -17.493, 27.68], [-12.05, -16.994, 27.68], [-11.762, -10.51, 27.68], [-7.911, -11.353, 27.68], [-11.367, -14.346, 27.68], [-8.199, -17.837, 27.68], [-14.823, -17.339, 27.68], [-14.535, -10.854, 27.68]]}, "work_of_adhesion_is_capped": "The calculated work to part is larger than the metal's own work of cohesion, so the work of adhesion is the latter. The work to part is the interface's, and a margin of under about 0.1 J/m² doesn't settle which would break first.", "notes_on_the_results": {"warnings": ["The first layer's atoms have moved sideways against one another by 0.9 Å in rms, so that layer has turned or rearranged under the rest of the film, and the results are for that structure. In PET-MAD this placing takes 3.38 J/m² to part, against a median of 3.38 for all 16.", "Ga(010) is a costly face of α-Ga (1.32 J/m², against 0.75 for (100) by the same method), so it overstates how strongly gallium can hold."]}, "run_times": ["search of a film's placings with PET-MAD (180 atoms): 216 s on 16 vCPUs (AMD EPYC).", "r²SCAN+rVV10 relaxation of a slab, 6 runs (60 to 180 atoms): 110 to 1,103 s each on 16 vCPUs (AMD EPYC)."]}